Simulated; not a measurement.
{"formula": "Rb4Hg3F10", "space_group": "I4/mmm", "property": "orbital make-up of the electronic states", "method": {"name": "r²SCAN, with Löwdin's projections of the states", "program": "our DFT code", "known_error": "In our tests on 61 crystals, our DFT code and VASP agreed within 0.05 eV on a centre and 1 point on a share nine times in ten, but another choice of orbitals often changes a share by 10 to 60% of itself, and typically moves a centre by 0.1 eV, or by 0.3 for an early metal's d and 0.7 for a metal's p."}, "notes": ["Our DFT code projects the states on free atoms' orbitals, made orthogonal by Löwdin's method, and our own script averages over energy, so counts and shares are approximate.", "A shell's centre is the mean energy of the middle 80% of its filled states, over all its element's atoms, and its marks are the means around their 10% and 90% points. Its count includes its share of the bonds, so a formally empty shell has one too.", "What a shell has below the lowest energy that is counted, as in the 2s bands of N, O and F, is left out, so its count can be short.", "Energies are from the valence-band top, and states are counted down to −12 eV, or −17 for Rb 4p and Hg 5d. A shell may have gaps between its marks, so its centre is a mean and needn't be a level. Weight in a distant band can pull a mark far out, and the centre too.", "The shares of the highest filled and the lowest empty state are means over any states that are degenerate with them. Those within 0.3 eV can differ, since a flatter band nearby can outweigh that state.", "These states are calculated without spin–orbit coupling, which would split Hg 5d and Rb 4p.", "The remaining notes are on the crystal's structure and ground state.", "The gap of a halide in r²SCAN is typically 25 to 35% too narrow, by our tests.", "With spin–orbit coupling a gap in r²SCAN is usually too narrow, so it needn't be nearer the real one than the gap without."], "caution": "Some of these results are doubtful; see the notes after them.", "structure": {"cell": {"a": 4.559, "c": 31.697}, "sites": [["Rb", "4e", 0, 0, 0.2989], ["Rb", "4e", 0, 0, 0.4304], ["Hg", "2a", 0, 0, 0], ["Hg", "4e", 0, 0, 0.1431], ["F", "4c", 0, 0.5, 0], ["F", "4e", 0, 0, 0.0714], ["F", "4e", 0, 0, 0.2136], ["F", "8g", 0, 0.5, 0.1397]], "relaxed_in": "r²SCAN", "starting_structure": "a calculated one from the Alexandria database"}, "values": {"filled_shells": {"Rb 4p": {"electrons_per_atom": 6.0, "centre_eV": -9.09, "lower_mark_eV": -9.2, "upper_mark_eV": -9.0}, "Hg 5d": {"electrons_per_atom": 9.9, "centre_eV": -4.44, "lower_mark_eV": -5.9, "upper_mark_eV": -1.7}, "F 2p": {"electrons_per_atom": 5.8, "centre_eV": -2.81, "lower_mark_eV": -5.3, "upper_mark_eV": -1.7}}, "shares_within_0.3_eV_of_the_valence_band_top_percent": {"F 2p": 62, "Hg 5d": 37, "the rest": 1}, "shares_within_0.3_eV_of_the_conduction_band_bottom_percent": {"F 2p": 8, "the rest": 92}, "shares_of_the_highest_filled_state_percent": {"F 2p": 62, "Hg 5d": 37}, "shares_of_the_lowest_empty_state_percent": {"F 2p": 6, "the rest": 94}}, "ground_state": {"method": "r²SCAN", "program": "our DFT code", "energy_above_hull_meV_per_atom": 6, "magnetic_order": "none"}, "notes_on_the_results": {"notes": ["The highest energy at which Rb 4p holds most of the states is −8.92 eV, and the next band begins 2.45 eV above that.", "The rest of the states lies in shells that aren't named, such as most elements' outer s, or in no orbital, as between the atoms. At the conduction-band bottom it is so large that the named shells are a poor description. Most metals' empty p shells aren't projected on, so their neighbours' counts and shares take in part of that weight."]}, "run_times": {"this_property": ["Our DFT code, r²SCAN single point with density of states (17 atoms, 6×6×6 k-mesh, 12×12×12 k-mesh for the density of states): 57 s on 16 vCPUs (Intel Xeon)."]}}